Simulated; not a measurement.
{"formula": "Na2AgMnCl5", "space_group": "Cmc2_1", "property": "electric field gradients and quadrupole couplings", "method": {"name": "r²SCAN+U (U = 1.7 eV on Mn)", "program": "dft", "known_error": "In our tests on 74 crystals, none a known magnet or with a U, 83 quadrupole couplings lay typically 10% from the measured ones, but small ones can be far off, and in four salts with nearly degenerate d orbitals Fe's Mössbauer splittings were mostly 1.6 to 3 times too large."}, "notes": ["The gradients are for atoms at rest. Vzz is the tensor's principal value of largest size. A coupling is the size of eQVzz/h, for the isotope's tabulated quadrupole moment Q (Stone, IAEA, INDC(NDS)-0833, 2021). A site's number counts its element's sites in the structure's order.", "The gradients are those of the magnetic state, whose order, uneven filling of the orbitals or slight distortion can give a site a gradient or an asymmetry that the structure's symmetry forbids. Where it makes a site's atoms differ, the largest is given. An NQR line leaves out the hyperfine field of that order, which would split it.", "The remaining notes are on the crystal's structure and ground state.", "In our tests on five chlorides and bromides, the gap in r²SCAN with a U was up to 1.5 eV too narrow.", "r²SCAN+U can choose the wrong magnetic order, or give one to a crystal that really has none."], "caution": "Some of these results are doubtful; see the notes after them.", "values": {"sites": {"Na1": {"Vzz_1e21_V_per_m2": 0.71, "asymmetry": 0.32, "isotope": "23Na", "quadrupole_coupling_size_MHz": 1.78, "highest_NQR_line_MHz": 0.906}, "Na2": {"Vzz_1e21_V_per_m2": -0.51, "asymmetry": 0.46, "isotope": "23Na", "quadrupole_coupling_size_MHz": 1.29, "highest_NQR_line_MHz": 0.669}, "Ag": {"Vzz_1e21_V_per_m2": -7.75, "asymmetry": 0.15}, "Mn": {"Vzz_1e21_V_per_m2": -3.66, "asymmetry": 0.36, "isotope": "55Mn", "quadrupole_coupling_size_MHz": 29.2, "highest_NQR_line_MHz": 8.55}, "Cl1": {"Vzz_1e21_V_per_m2": -2.95, "asymmetry": 0.97, "Vzz_axis": "along a", "isotope": "35Cl", "quadrupole_coupling_size_MHz": 5.84, "highest_NQR_line_MHz": 3.34}, "Cl2": {"Vzz_1e21_V_per_m2": -4.14, "asymmetry": 0.57, "Vzz_axis": "at 80° to its shortest bond (to Mn)", "isotope": "35Cl", "quadrupole_coupling_size_MHz": 8.18, "highest_NQR_line_MHz": 4.31}, "Cl3": {"Vzz_1e21_V_per_m2": -2.57, "asymmetry": 0.87, "Vzz_axis": "at 79° to its shortest bond (to Mn)", "isotope": "35Cl", "quadrupole_coupling_size_MHz": 5.08, "highest_NQR_line_MHz": 2.84}, "Cl4": {"Vzz_1e21_V_per_m2": 7.46, "asymmetry": 0.32, "Vzz_axis": "towards a neighbouring Mn", "isotope": "35Cl", "quadrupole_coupling_size_MHz": 14.7, "highest_NQR_line_MHz": 7.49}, "Cl5": {"Vzz_1e21_V_per_m2": 5.14, "asymmetry": 0.18, "Vzz_axis": "towards a neighbouring Ag", "isotope": "35Cl", "quadrupole_coupling_size_MHz": 10.1, "highest_NQR_line_MHz": 5.1}}}, "structure": {"cell": {"a": 3.831, "b": 16.116, "c": 13.787}, "sites": [["Na", "4a", 0, 0.0678, 0], ["Na", "4a", 0, 0.1427, 0.3907], ["Ag", "4a", 0, 0.4466, 0.2228], ["Mn", "4a", 0, 0.2456, 0.6244], ["Cl", "4a", 0, 0.0922, 0.5979], ["Cl", "4a", 0, 0.2472, 0.9895], ["Cl", "4a", 0, 0.269, 0.2481], ["Cl", "4a", 0, 0.3958, 0.6347], ["Cl", "4a", 0, 0.4867, 0.8865]], "relaxed_in": "r²SCAN+U (U = 1.7 eV on Mn)", "starting_structure": "a calculated one from the Alexandria database"}, "ground_state": {"method": "r²SCAN+U", "program": "dft", "energy_above_hull_meV_per_atom": 37, "magnetic_order": "antiferromagnetic"}, "notes_on_the_results": {"notes": ["By Löwdin's projections, Cl2's p orbital along the axis of Vzz holds 1.94 electrons, and the two across it 1.89 each on average; Cl4's p orbital along the axis of Vzz holds 1.83 electrons, and the two across it 1.94 each on average; Cl5's p orbital along the axis of Vzz holds 1.86 electrons, and the two across it 1.93 each on average. These counts move charge from anions to cations, so they compare only between sites with like neighbours, and to about 0.03 electron. In our tests an imbalance of under 0.2 electron followed the gradient poorly.", "Where the asymmetry is near 1, Vzz's sign and axis say little."]}, "run_times": {"this_property": ["r²SCAN+U single point with electric field gradients (36 atoms, 72 k-points, spin-polarised): 3.3 min on 16 vCPUs (Intel Xeon).", "r²SCAN+U single point (36 atoms, 72 k-points, spin-polarised): 3.5 min on 16 vCPUs (Intel Xeon).", "Together these used 1.8 vCPU-hours."]}}